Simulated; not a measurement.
{"series": "A stack of MoS₂, MoS₂ and WS₂, from the bottom", "what_changes": "the stacking", "about": "These values are gathered from the members' own records, and the series may have further members that aren't given here. A pair of members is compared in the methods that have both. The methods disagree on it if two put it in opposite orders, each by more than any stated margin, and it's otherwise too close to tell if one is within that margin. Signs are counted likewise. A percentage is null where the mean size is within the margin. Agreement between methods doesn't show that they're right.", "quantities": [{"quantity": "the potential's step, in mV", "methods_and_checks": ["Plane-wave PAW DFT in VASP, for free-standing layers with static nuclei, each in its method's own structure. Any values in HSE06 or the RPA are instead single points on the r²SCAN+rVV10 structures. Each layer's type of structure is assumed, and it may never have been made in that form. A stacking's letters are its planes' sites from the bottom, with capitals for the anions and a space between layers. A step is the electrostatic potential in the vacuum above less that below. r²SCAN+rVV10's steps are 10% off measured ones in bilayers and 20% in thicker stacks, for BN and dichalcogenides. It puts MoS₂'s above those of WS₂, MoSe₂ and WSe₂, where the one study of all four puts it lowest. Binding energies and gaps weren't checked against measurements. "], "members": [{"member": "MoS₂, MoS₂ and WS₂, as AbA BaB AbA", "r²SCAN+rVV10": 31.4, "LDA": 40.5, "HSE06-D3(BJ)": 23.8}, {"member": "MoS₂, MoS₂ and WS₂, as AbA BaB AcA", "r²SCAN+rVV10": -22.5, "LDA": -39.3, "HSE06-D3(BJ)": -25.2}, {"member": "MoS₂, MoS₂ and WS₂, as AbA BaB CbC", "r²SCAN+rVV10": 86.7, "LDA": 123.2, "HSE06-D3(BJ)": 74.0}, {"member": "MoS₂, MoS₂ and WS₂, as AbA BcB AbA", "r²SCAN+rVV10": 30.9, "LDA": 38.8, "HSE06-D3(BJ)": 22.8}, {"member": "MoS₂, MoS₂ and WS₂, as AbA BcB CaC", "r²SCAN+rVV10": -77.5, "LDA": -123.3, "HSE06-D3(BJ)": -75.7}, {"member": "MoS₂, MoS₂ and WS₂, as AbA BcB CbC", "r²SCAN+rVV10": -24.3, "LDA": -43.5, "HSE06-D3(BJ)": -27.3}, {"member": "MoS₂, MoS₂ and WS₂, as AbA CaC AbA", "r²SCAN+rVV10": 33.0, "LDA": 45.1, "HSE06-D3(BJ)": 25.6}, {"member": "MoS₂, MoS₂ and WS₂, as AbA CaC AcA", "r²SCAN+rVV10": 86.9, "LDA": 124.6, "HSE06-D3(BJ)": 74.6}, {"member": "MoS₂, MoS₂ and WS₂, as AbA CaC BcB", "r²SCAN+rVV10": 141.4, "LDA": 207.3, "HSE06-D3(BJ)": 124.0}], "agreement": {"margin": 2.0, "all methods": {"on_each_member's_sign": {"agree": 9, "disagree": 0}, "on_each_pair's_order": {"agree": 32, "disagree": 0, "too_close_to_tell": 4}}, "LDA against r²SCAN+rVV10": {"on_each_member's_sign": {"agree": 9, "disagree": 0}, "on_each_pair's_order": {"agree": 32, "disagree": 0, "too_close_to_tell": 4}, "mean_difference": 9.71, "mean_absolute_difference_as_percent_of_the_mean_size": 47.0, "mean_absolute_difference_in_changes_between_members_as_percent_of_their_mean_size": 50.9}, "HSE06-D3(BJ) against r²SCAN+rVV10": {"on_each_member's_sign": {"agree": 9, "disagree": 0}, "on_each_pair's_order": {"agree": 32, "disagree": 0, "too_close_to_tell": 4}, "mean_difference": -7.71, "mean_absolute_difference_as_percent_of_the_mean_size": 13.7, "mean_absolute_difference_in_changes_between_members_as_percent_of_their_mean_size": 8.8}}}, {"quantity": "the binding energy per interface, in meV/Å²"}, {"quantity": "the gap, in eV", "methods_and_checks": ["Plane-wave PAW DFT in VASP, for free-standing layers with static nuclei, each in its method's own structure. Any values in HSE06 or the RPA are instead single points on the r²SCAN+rVV10 structures. Each layer's type of structure is assumed, and it may never have been made in that form. A stacking's letters are its planes' sites from the bottom, with capitals for the anions and a space between layers. A step is the electrostatic potential in the vacuum above less that below. r²SCAN+rVV10's steps are 10% off measured ones in bilayers and 20% in thicker stacks, for BN and dichalcogenides. It puts MoS₂'s above those of WS₂, MoSe₂ and WSe₂, where the one study of all four puts it lowest. Binding energies and gaps weren't checked against measurements. "], "members": [{"member": "MoS₂, MoS₂ and WS₂, as AbA BaB AbA", "r²SCAN+rVV10": 1.174, "LDA": 0.97, "HSE06": 1.566}, {"member": "MoS₂, MoS₂ and WS₂, as AbA BaB AcA", "r²SCAN+rVV10": 1.143, "LDA": 0.946, "HSE06": 1.535}, {"member": "MoS₂, MoS₂ and WS₂, as AbA BaB CbC", "r²SCAN+rVV10": 1.177, "LDA": 0.983, "HSE06": 1.569}, {"member": "MoS₂, MoS₂ and WS₂, as AbA BcB AbA", "r²SCAN+rVV10": 1.13, "LDA": 0.98, "HSE06": 1.525}, {"member": "MoS₂, MoS₂ and WS₂, as AbA BcB CaC", "r²SCAN+rVV10": 1.091, "LDA": 0.944, "HSE06": 1.487}, {"member": "MoS₂, MoS₂ and WS₂, as AbA BcB CbC", "r²SCAN+rVV10": 1.121, "LDA": 0.968, "HSE06": 1.518}, {"member": "MoS₂, MoS₂ and WS₂, as AbA CaC AbA", "r²SCAN+rVV10": 1.131, "LDA": 0.981, "HSE06": 1.526}, {"member": "MoS₂, MoS₂ and WS₂, as AbA CaC AcA", "r²SCAN+rVV10": 1.158, "LDA": 0.982, "HSE06": 1.553}, {"member": "MoS₂, MoS₂ and WS₂, as AbA CaC BcB", "r²SCAN+rVV10": 1.16, "LDA": 1.0, "HSE06": 1.555}], "agreement": {"margin": 0.01, "all methods": {"on_each_member's_sign": {"agree": 9, "disagree": 0}, "on_each_pair's_order": {"agree": 16, "disagree": 8, "too_close_to_tell": 12}}, "LDA against r²SCAN+rVV10": {"on_each_member's_sign": {"agree": 9, "disagree": 0}, "on_each_pair's_order": {"agree": 16, "disagree": 7, "too_close_to_tell": 13}, "mean_difference": -0.17, "mean_absolute_difference_as_percent_of_the_mean_size": 14.9, "mean_absolute_difference_in_changes_between_members_as_percent_of_their_mean_size": 81.4}, "HSE06 against r²SCAN+rVV10": {"on_each_member's_sign": {"agree": 9, "disagree": 0}, "on_each_pair's_order": {"agree": 29, "disagree": 0, "too_close_to_tell": 7}, "mean_difference": 0.394, "mean_absolute_difference_as_percent_of_the_mean_size": 34.5, "mean_absolute_difference_in_changes_between_members_as_percent_of_their_mean_size": 6.4}}}]}